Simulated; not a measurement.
{"formula": "Sr2CdPuO6", "space_group": "P2_1/c", "property": "altermagnetism and spin splitting", "method": {"name": "r²SCAN+U (U = 1 eV on Pu)", "program": "dft", "known_error": "Its classing of a given order agreed with a second analysis for all 137 antiferromagnets in our tests, so it is as sure as the calculated order and structure."}, "notes": ["These values belong to the calculated collinear order, which may well not be the real one, and another order would have others.", "The values leave out spin–orbit coupling.", "The remaining notes are on the crystal's structure and ground state.", "The moments on plutonium are the spins alone, without the orbital moment, which opposes the spin and is usually as large or larger. The real moments on plutonium, and their order, may be quite different, or they may vanish.", "With spin–orbit coupling a gap in r²SCAN+U is usually too narrow, so it needn't be nearer the real one than the gap without.", "r²SCAN+U can choose the wrong magnetic order, or give one to a crystal that really has none."], "caution": "The crystal's structure or ground state is in some doubt; see the notes after the results.", "values": {"is_altermagnet": false, "largest_spin_moment_within_a_sphere_μB": 2.13, "best_other_order_less_best_altermagnet_meV_per_magnetic_atom": -1.0}, "structure": {"cell": {"a": 5.879, "b": 6.023, "c": 10.202, "beta": 125.18}, "sites": [["Sr", "4e", 0.2376, 0.049, 0.7485], ["Cd", "2a", 0, 0, 0], ["Pu", "2d", 0.5, 0, 0.5], ["O", "4e", 0.1706, 0.188, 0.4553], ["O", "4e", 0.2561, 0.7183, 0.4454], ["O", "4e", 0.3605, 0.0367, 0.2635]], "relaxed_in": "r²SCAN+U (U = 1 eV on Pu)", "starting_structure": "a calculated one from the Alexandria database"}, "ground_state": {"method": "r²SCAN+U", "program": "dft", "energy_above_hull_meV_per_atom": 12, "magnetic_order": "antiferromagnetic"}, "notes_on_the_results": {"notes": ["In the calculated order, spins are opposed in all of the Pu–Pu pairs at 5.88 Å and in half at 5.92 Å. The real crystal's pattern can be another.", "It isn't an altermagnet, since a translation takes one spin's atoms to the other's, which makes the two spins' bands the same at every k-point. Of the orders that were searched, the best altermagnet lies 1 meV per Pu higher. That compares the best order of each sort on the structure and k-points of the search's rougher runs, and so leaves out what each gains by relaxing.", "The remaining notes are on the crystal's structure and ground state.", "The ground state's band edges weren't searched for again with spin–orbit coupling, so its gap with that may be too wide."]}}